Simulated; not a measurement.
{"formula": "Sr2Pt7O18", "space_group": "P-1", "property": "electric field gradients and quadrupole couplings", "method": {"name": "r²SCAN", "program": "dft", "known_error": "In our tests on 74 crystals, none a known magnet or with a U, 83 quadrupole couplings lay typically 10% from the measured ones, but small ones can be far off, and in four salts with nearly degenerate d orbitals Fe's Mössbauer splittings were mostly 1.6 to 3 times too large."}, "notes": ["The gradients are for atoms at rest. Vzz is the tensor's principal value of largest size. A coupling is the size of eQVzz/h, for the isotope's tabulated quadrupole moment Q (Stone, IAEA, INDC(NDS)-0833, 2021). A site's number counts its element's sites in the structure's order.", "Spin–orbit coupling is left out, which can move the gradients at and beside Pt. In our tests it moved some heavy elements' by next to nothing, and Bi's in Bi₂Se₃ by over half.", "The gradients are those of the magnetic state, whose order, uneven filling of the orbitals or slight distortion can give a site a gradient or an asymmetry that the structure's symmetry forbids. Where it makes a site's atoms differ, the largest is given. An NQR line leaves out the hyperfine field of that order, which would split it.", "The remaining notes are on the crystal's structure and ground state.", "Without a U, r²SCAN can turn an insulating oxide or halide with moments into a metal.", "r²SCAN can give a metal moments that are too large, or that the real one lacks, and can choose the wrong order."], "caution": "Some of these results are doubtful; see the notes after them.", "values": {"sites": {"Sr": {"Vzz_1e21_V_per_m2": -3.52, "asymmetry": 0.96, "isotope": "87Sr", "quadrupole_coupling_size_MHz": 25.9, "highest_NQR_line_MHz": 3.98}, "Pt1": {"Vzz_1e21_V_per_m2": null}, "Pt2": {"Vzz_1e21_V_per_m2": null}, "Pt3": {"Vzz_1e21_V_per_m2": null}, "Pt4": {"Vzz_1e21_V_per_m2": null}, "O1": {"Vzz_1e21_V_per_m2": 11.4, "asymmetry": 0.4, "Vzz_axis": "at 34° to its shortest bond (to Pt)", "isotope": "17O", "quadrupole_coupling_size_MHz": 7.04, "highest_NQR_line_MHz": 2.05}, "O2": {"Vzz_1e21_V_per_m2": -15.6, "asymmetry": 0.81, "Vzz_axis": "at 89° to its shortest bond (to Pt)", "isotope": "17O", "quadrupole_coupling_size_MHz": 9.67, "highest_NQR_line_MHz": 2.64}, "O3": {"Vzz_1e21_V_per_m2": -15.5, "asymmetry": 0.25, "Vzz_axis": "at 79° to its shortest bond (to Pt)", "isotope": "17O", "quadrupole_coupling_size_MHz": 9.59, "highest_NQR_line_MHz": 2.84}, "O4": {"Vzz_1e21_V_per_m2": 7.22, "asymmetry": 0.93, "Vzz_axis": "at 29° to its shortest bond (to Pt)", "isotope": "17O", "quadrupole_coupling_size_MHz": 4.47, "highest_NQR_line_MHz": 1.2}, "O5": {"Vzz_1e21_V_per_m2": -12.1, "asymmetry": 0.6, "Vzz_axis": "at 90° to its shortest bond (to Pt)", "isotope": "17O", "quadrupole_coupling_size_MHz": 7.49, "highest_NQR_line_MHz": 2.12}, "O6": {"Vzz_1e21_V_per_m2": -13.7, "asymmetry": 0.27, "Vzz_axis": "at 80° to its shortest bond (to Pt)", "isotope": "17O", "quadrupole_coupling_size_MHz": 8.46, "highest_NQR_line_MHz": 2.5}, "O7": {"Vzz_1e21_V_per_m2": -6.49, "asymmetry": 0.31, "Vzz_axis": "at 67° to its shortest bond (to Pt)", "isotope": "17O", "quadrupole_coupling_size_MHz": 4.02, "highest_NQR_line_MHz": 1.18}, "O8": {"Vzz_1e21_V_per_m2": -13.7, "asymmetry": 0.54, "Vzz_axis": "at 88° to its shortest bond (to Pt)", "isotope": "17O", "quadrupole_coupling_size_MHz": 8.5, "highest_NQR_line_MHz": 2.42}, "O9": {"Vzz_1e21_V_per_m2": 11.5, "asymmetry": 0.66, "Vzz_axis": "at 34° to its shortest bond (to Pt)", "isotope": "17O", "quadrupole_coupling_size_MHz": 7.12, "highest_NQR_line_MHz": 1.99}}}, "structure": {"cell": {"a": 6.687, "b": 7.058, "c": 7.437, "alpha": 92.02, "beta": 96.83, "gamma": 114.25}, "sites": [["Sr", "2i", 0.3195, 0.6908, 0.1138], ["Pt", "1a", 0, 0, 0], ["Pt", "2i", 0.1764, 0.3808, 0.7002], ["Pt", "2i", 0.1939, 0.8755, 0.683], ["Pt", "2i", 0.3987, 0.2857, 0.3855], ["O", "2i", 0.0771, 0.2828, 0.9318], ["O", "2i", 0.0892, 0.6008, 0.7824], ["O", "2i", 0.0916, 0.104, 0.2645], ["O", "2i", 0.1215, 0.7765, 0.426], ["O", "2i", 0.2831, 1.0013, 0.9386], ["O", "2i", 0.3057, 0.1782, 0.6253], ["O", "2i", 0.3065, 0.5109, 0.4765], ["O", "2i", 0.4829, 0.5599, 0.8236], ["O", "2i", 0.496, 0.0716, 0.3201]], "relaxed_in": "r²SCAN", "starting_structure": "a guess, made by putting other elements into another crystal's structure, and relaxing or resizing it with learned potentials"}, "ground_state": {"method": "r²SCAN", "program": "dft", "energy_above_hull_meV_per_atom": 0, "magnetic_order": "ferromagnetic", "kind_of_order_is_decided_in_this_method": false}, "notes_on_the_results": {"notes": ["In 10²¹ V/m², Vzz comes out as +19.6 (asymmetry 0.24) at Pt1, +13.6 (asymmetry 0.36) at Pt2, −7.97 (asymmetry 0.93) at Pt3 and +3.72 (asymmetry 0.47) at Pt4. That isn't given as a value, since it's what is left of large parts that cancel, on which our codes have disagreed.", "By Löwdin's projections, O2's p orbital along the axis of Vzz holds 1.86 electrons, and the two across it 1.50 each on average; O3's p orbital along the axis of Vzz holds 1.85 electrons, and the two across it 1.52 each on average; O8's p orbital along the axis of Vzz holds 1.84 electrons, and the two across it 1.51 each on average. These counts move charge from anions to cations, so they compare only between sites with like neighbours, and to about 0.03 electron. In our tests such counts followed large changes of a gradient, but not always those of about 10%.", "At Sr, a coarser mesh of k-points may change the gradient by up to a quarter, or by 0.04 × 10²¹ V/m² where it is small.", "Where the asymmetry is near 1, Vzz's sign and axis say little.", "The remaining notes are on the crystal's structure and ground state.", "The magnetic order is undecided, since the lowest states are too close to rank with confidence.", "Spin–orbit coupling takes the ground state's density of states at the Fermi level from 0.18 to 0.26 per eV per atom."]}, "run_times": {"this_property": ["r²SCAN single point with electric field gradients, 2 runs (27 atoms, spin-polarised): 95 s (180 k-points) and 2.8 min (336 k-points) on 16 vCPUs (AMD EPYC).", "r²SCAN single point (27 atoms, 336 k-points, spin-polarised): 3.8 min on 16 vCPUs (Intel Xeon).", "Together these used 2.2 vCPU-hours."]}}